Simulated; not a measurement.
{"molecule": "Sn(tBu)(NMe2)2", "what": "The cross section and rate for the ionisation of (tert-butyl)bis(dimethylamido)tin by electrons, with its polarisability, in the gas", "formula": "C8H21N2Sn", "ligands": {"tBu": "tert-butyl", "NMe2": "dimethylamido"}, "about": "Each species is calculated as one molecule in vacuum, in its lowest form found. Molecules are chosen to fill series, and some have never been made.", "series": ["The ions of Sn(NMe2)2X, in the gas", "The ions of Sn(tBu)X2, in the gas", "The ions of Sn(tBu)(NMe2)ₙ, in the gas"], "method": {"structure": "The lowest form found of the neutral, a doublet, from starts that the learned potential OrbMol-v2 proposed. It was relaxed in ωB97X-D3(BJ), in PySCF.", "cross_section": "The binary-encounter-Bethe (BEB) model of Kim and Rudd (Phys. Rev. A 50, 3954), a formula with no fitted constant, on the binding and kinetic energies of Hartree–Fock orbitals from PySCF 2.15.1. Those are in def2-TZVP. The level with the largest share (95%) of the orbital that ωB97X-D3(BJ)'s ion lacks is moved to ωB97M-V's vertical ionisation energy, as is any that lies above that, and the others keep Hartree–Fock's energies, which are often too deep. The rates depend strongly on those levels, so they're rougher than the peak. It's the total over all the ions that a collision gives, but leaves out excitation followed by autoionisation. Orbitals of like energies are listed together. Atoms beyond Ne have that basis uncontracted, and SBKJC core potentials, after Huo and Kim (Chem. Phys. Lett. 319, 576). Ionisation from those cores is left out.", "on_G₀W₀'s_levels": "The same sum, on ωB97X-D3(BJ)'s orbitals in that basis, with their binding energies from PySCF's G₀W₀ (density-fitted, by analytic continuation), and with no level moved. Each estimates a band of the photoelectron spectrum, without spin–orbit coupling, though beyond about 20 eV a real band often breaks up into satellites. Levels that DFT puts deeper than 40 eV only keep DFT's energies, and are marked so. A level's make-up is Löwdin's, in the free atoms' orbitals. Each spin has levels of its own, which only roughly stand for the ion's multiplets.", "dipole_and_polarisability": "ωB97M-V without its VV10 term, in PySCF, with all electrons in x2c-TZVPPall and diffuse functions. The polarisability is the electronic part alone, from the dipole in small static fields."}, "checks_against_measurements": ["On 13 measured peak cross sections of main-group molecules (etchants, CO2 and halides of Si, Ga, Ge and Sn), BEB on Hartree–Fock's levels is off by a mean of 1.54 Å² (20.6%), and it misses the limits that were set beforehand (20% in values, 50% in their differences, and 85% of those with the right sign). Its mean signed error is -9.8%, and its largest is 3.71 Å². Its differences between related molecules are 38% off, and 10 of the 11 that are clearly not zero have the right sign. On those 13, BEB on G₀W₀'s levels is off by 22.7%, and misses the limits too. On 7 more (alcohols, oxides of nitrogen and C2H2), which are too few to judge, the two are off by 12.5% and 20.6%, or 16.1% and 19.5% with a rough value for SiMe4.", "The rates, and the cross sections away from the peak, aren't checked.", "On 240 measured photoelectron bands up to 20 eV, of 50 small closed-shell molecules with no metal (matched in order), G₀W₀ is off by a mean of 0.24 eV (1.6%) and at most 1.0 eV, which passes the limit of 3% that was set beforehand. On 58 measured first bands of closed shells, many with heavy atoms, G₀W₀ is off by a mean of 0.15 eV (1.3%) and at most 0.5 eV, which passes the limit of 3% that was set beforehand. Radicals' aren't checked.", "On 16 measured polarisabilities (of hydrides, halides, three metallocenes and OsO4), ωB97M-V is off by a mean of 0.31 Å³ (3.6%), which passes the limit of 6% that was set beforehand, as do its trends. It had no case like this one, so this counts as unchecked."], "vertical_ionisation_energy_eV": {"ωB97M-V": 6.6, "PBE0-D3(BJ)": 6.36, "r²SCAN-D4": 6.22, "B2GP-PLYP-D3(BJ)": 6.29}, "Hartree–Fock_orbitals_[binding_eV,kinetic_eV,electrons]": [[7.7, 28.3, 1, "moved to the ionisation energy"], [8.5, 39.2, 1], [9.0, 35.3, 1], [9.2, 41.2, 1], [9.7, 31.6, 1], [10.0, 33.6, 1], [10.8, 31.3, 1], [11.9, 38.6, 2], [12.8, 34.2, 4], [13.6, 33.4, 4], [13.9, 28.5, 3], [14.3, 27.2, 4], [14.6, 26.9, 5], [15.8, 33.2, 4], [16.1, 27.2, 5], [16.6, 25.7, 4], [16.9, 25.4, 3], [18.2, 25.0, 2], [20.0, 33.7, 1], [20.4, 33.8, 1], [22.0, 38.7, 2], [22.6, 35.8, 2], [25.4, 35.7, 8], [29.4, 34.4, 2], [31.8, 46.0, 4], [305.6, 436.0, 16], [422.4, 601.9, 4]], "BEB_cross_section_Å²": {"8 eV": 0.274, "10 eV": 0.923, "12 eV": 2.05, "15 eV": 4.51, "20 eV": 10.9, "30 eV": 20.6, "50 eV": 28.6, "70 eV": 30.2, "100 eV": 29.3, "200 eV": 23.0, "500 eV": 13.4, "1000 eV": 8.08}, "its_peak": {"eV": 73, "Å²": 30.2}, "BEB_rate_coefficient_for_Maxwellian_electrons_m³_per_s": {"kT = 2 eV": {"value": 1.3e-15, "with_the_methods'_highest_and_lowest_ionisation_energies": [1.3e-15, 1.5e-15]}, "kT = 3 eV": {"value": 7.7e-15, "with_the_methods'_highest_and_lowest_ionisation_energies": [7.7e-15, 8.3e-15]}, "kT = 5 eV": {"value": 4.3e-14, "with_the_methods'_highest_and_lowest_ionisation_energies": [4.3e-14, 4.4e-14]}, "kT = 10 eV": {"value": 2.1e-13, "with_the_methods'_highest_and_lowest_ionisation_energies": [2.1e-13, 2.1e-13]}}, "on_G₀W₀'s_levels": {"G₀W₀_levels_[binding_eV,kinetic_eV,electrons,make-up]": [[6.8, 30.8, 1, "32% N 2p, 28% Sn 5p"], [7.5, 41.3, 1, "72% N 2p"], [8.0, 42.4, 1, "72% N 2p"], [8.2, 35.3, 1, "53% N 2p"], [8.9, 33.2, 1, "40% N 2p, 20% Sn 5p"], [9.2, 32.0, 1, "34% C 2p, 20% N 2p"], [9.8, 32.5, 1, "31% C 2p, 23% N 2p"], [11.0, 39.7, 2, "46% N 2p, 22% C 2p"], [11.8, 34.8, 4, "73% C 2p, 24% H 1s"], [12.7, 33.7, 4, "54% C 2p, 34% H 1s"], [13.0, 28.7, 3, "51% C 2p, 37% H 1s"], [13.4, 27.7, 3, "53% C 2p, 35% H 1s"], [13.6, 27.6, 6, "59% C 2p, 37% H 1s"], [14.7, 32.9, 5, "54% C 2p, 22% H 1s"], [14.9, 30.8, 1, "55% C 2p, 23% H 1s"], [15.0, 26.6, 4, "62% C 2p, 27% H 1s"], [15.3, 25.9, 3, "54% C 2p, 25% H 1s"], [15.5, 25.9, 3, "54% C 2p, 23% H 1s"], [16.5, 26.4, 2, "42% C 2p, 21% N 2p"], [17.9, 34.0, 2, "39% C 2p, 28% C 2s"], [19.7, 38.6, 3, "31% H 1s, 22% C 2s"], [20.0, 35.6, 1, "27% H 1s, 22% C 2s"], [22.3, 36.5, 6, "48% C 2s, 33% H 1s"], [22.6, 37.5, 2, "47% C 2s, 32% H 1s"], [25.1, 35.1, 2, "65% C 2s"], [26.9, 46.7, 4, "43% N 2s, 26% C 2s"], [279.7, 435.5, 16, "99% C 1s", "DFT's"], [391.4, 601.4, 4, "100% N 1s", "DFT's"]], "BEB_cross_section_Å²": {"8 eV": 0.252, "10 eV": 1.35, "12 eV": 2.81, "15 eV": 6.29, "20 eV": 14.1, "30 eV": 25.0, "50 eV": 33.3, "70 eV": 34.6, "100 eV": 33.2, "200 eV": 25.8, "500 eV": 14.9, "1000 eV": 8.95}, "its_peak": {"eV": 69, "Å²": 34.6}, "BEB_rate_coefficient_for_Maxwellian_electrons_m³_per_s": {"kT = 2 eV": 1.7e-15, "kT = 3 eV": 1e-14, "kT = 5 eV": 5.5e-14, "kT = 10 eV": 2.6e-13}, "agreement": "Its first level, at 6.81 eV, is 3% above ωB97M-V's vertical ionisation energy. Its peak is 15% above that on Hartree–Fock's levels, and its rate at kT = 3 eV is 34% above theirs."}, "in_ωB97M-V": {"dipole_moment_D": 0.56, "mean_polarisability_Å³": 26.1}, "atoms_in_ωB97X-D3(BJ)_Å": "Sn 0.000 0.000 0.000; C 0.780 2.622 -1.260; C -0.289 2.173 -0.262; C -0.140 2.926 1.059; C -1.684 2.351 -0.865; H 0.701 2.068 -2.209; H 1.799 2.481 -0.862; H 0.658 3.698 -1.487; H -0.891 2.619 1.805; H 0.857 2.773 1.504; H -0.267 4.012 0.893; H -1.859 3.419 -1.101; H -1.790 1.779 -1.801; H -2.482 2.026 -0.180; C -1.183 -1.456 -2.446; N -0.073 -0.697 -1.916; C 1.155 -0.890 -2.656; H -2.097 -1.250 -1.870; H -1.375 -1.171 -3.500; H -1.009 -2.553 -2.436; H 1.970 -0.286 -2.226; H 1.033 -0.579 -3.713; H 1.496 -1.947 -2.666; C -2.425 -0.149 1.846; N -1.720 -0.793 0.758; C -1.850 -2.236 0.805; H -2.297 0.943 1.807; H -2.089 -0.493 2.847; H -3.512 -0.354 1.781; H -1.528 -2.664 1.776; H -1.246 -2.709 0.016; H -2.903 -2.541 0.646", "run_times": ["ωB97X-D3(BJ) relaxations of a neutral species, with its vibrations, and its single points in four functionals and with spin–orbit coupling, and its ions at that structure, its Hartree–Fock orbitals and its dipole in small fields, in PySCF (32 atoms): 4,607 s on 16 vCPUs (AMD EPYC).", "ωB97X-D3(BJ) single points of a neutral and its cation, with the neutral's Hartree–Fock orbitals and G0W0 levels, in PySCF (32 atoms): 602 s on 16 vCPUs (AMD EPYC)."]}